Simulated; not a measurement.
{"formula": "CdBeO2", "space_group": "Pna2_1", "property": "electric field gradients and quadrupole couplings", "method": {"name": "r²SCAN", "program": "dft", "known_error": "In our tests on 74 crystals, 83 quadrupole couplings of various elements lay typically 10% from the measured ones, and within 25% four times in five, though small ones can be far off."}, "notes": ["The gradients are for atoms at rest. Vzz is the tensor's principal value of largest size. A coupling is the size of eQVzz/h, for the isotope's tabulated quadrupole moment Q (Stone, IAEA, INDC(NDS)-0833, 2021). A site's number counts its element's sites in the structure's order.", "The remaining notes are on the crystal's structure and ground state.", "The gap of an oxide of Zn, Cd, In or tetravalent Sn in r²SCAN is often half the real one."], "caution": "Some of these results are doubtful; see the notes after them.", "values": {"sites": {"Cd": {"Vzz_1e21_V_per_m2": 4.63, "asymmetry": 0.69}, "Be": {"Vzz_1e21_V_per_m2": -0.068, "asymmetry": 0.75, "isotope": "9Be", "quadrupole_coupling_size_MHz": 0.087, "highest_NQR_line_MHz": 0.047}, "O1": {"Vzz_1e21_V_per_m2": 2.02, "asymmetry": 0.31, "Vzz_axis": "at 68° to its shortest bond (to Be)", "isotope": "17O", "quadrupole_coupling_size_MHz": 1.25, "highest_NQR_line_MHz": 0.368}, "O2": {"Vzz_1e21_V_per_m2": -1.52, "asymmetry": 0.88, "Vzz_axis": "at 15° to its shortest bond (to Be)", "isotope": "17O", "quadrupole_coupling_size_MHz": 0.938, "highest_NQR_line_MHz": 0.253}}}, "structure": {"cell": {"a": 5.225, "b": 6.414, "c": 5.013}, "sites": [["Cd", "4a", 0.0908, 0.1221, 0], ["Be", "4a", 0.0632, 0.6252, 0.0069], ["O", "4a", 0.0272, 0.5759, 0.3282], ["O", "4a", 0.1252, 0.1712, 0.4382]], "relaxed_in": "r²SCAN", "starting_structure": "a calculated one from the Alexandria database"}, "ground_state": {"method": "r²SCAN", "program": "dft", "energy_above_hull_meV_per_atom": 90, "magnetic_order": "none"}, "notes_on_the_results": {"notes": ["By Löwdin's projections, O1's p orbital along the axis of Vzz holds 1.71 electrons, and the two across it 1.71 each on average; O2's p orbital along the axis of Vzz holds 1.68 electrons, and the two across it 1.72 each on average. These counts move charge from anions to cations, so they compare only between sites with like neighbours, and to about 0.03 electron. In our tests an imbalance of under 0.2 electron followed the gradient poorly.", "Where the asymmetry is near 1, Vzz's sign and axis say little."]}, "run_times": {"this_property": ["r²SCAN single point with electric field gradients (16 atoms, 240 k-points): 20 s on 4 vCPUs (AMD EPYC).", "r²SCAN single point (16 atoms, 240 k-points): 30 s on 4 vCPUs (AMD EPYC).", "Together these used 3.3 vCPU-minutes."]}}